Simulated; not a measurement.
{"formula": "CeBiOSe2", "space_group": "P4/nmm", "property": "band gap", "method": {"name": "HSE06, without phonons or spin–orbit coupling", "program": "dft", "known_error": "In our tests HSE06 left no gap in two magnets that are measured to have one of about 1 eV or more."}, "notes": ["The calculation keeps the crystal's symmetry, so it could miss a gap that needs orbitals or charges to order, or atoms to pair.", "The remaining notes are on the crystal's structure and ground state.", "r²SCAN leaves the 4f electron of trivalent Ce at the Fermi level, which can make an insulator a metal. A partly filled 4f shell has several states in r²SCAN, and a calculation can end in one that is up to 0.1 eV per atom above the lowest.", "r²SCAN can give a metal moments that are too large, or that the real one lacks, and can choose the wrong order."], "caution": "The crystal's structure or ground state is in some doubt; see the notes after the results.", "values": {"band_gap_eV": 0.0, "sizes_of_the_largest_moments_within_atomic_spheres_μB": {"Ce": 0.93}}, "structure": {"origin_choice": 2, "cell": {"a": 4.108, "c": 14.449}, "sites": [["Ce", "2c", 0.25, 0.25, 0.0826], ["Bi", "2c", 0.25, 0.25, 0.6297], ["O", "2a", 0.75, 0.25, 0], ["Se", "2c", 0.25, 0.25, 0.3934], ["Se", "2c", 0.25, 0.25, 0.8156]], "relaxed_in": "r²SCAN", "starting_structure": "a calculated one from the Alexandria database"}, "ground_state": {"method": "r²SCAN", "program": "dft", "energy_above_hull_meV_per_atom": 5, "band_gap_eV": 0.0, "band_gap_with_spin_orbit_eV": 0.0, "magnetic_order": "antiferromagnetic", "kind_of_order_is_decided_in_this_method": false}, "notes_on_the_results": {"notes": ["The bands touch, cross or nearly do, so any gap is under 0.05 eV.", "The band edges aren't followed once the gap has closed, so how far the bands overlap or have crossed is unknown.", "The remaining notes are on the crystal's structure and ground state.", "The magnetic order is undecided, since the lowest states are too close to rank with confidence.", "In its magnetic order, a distortion strains the crystal by up to 1.0%, which is averaged out in the structure that is given."]}, "run_times": {"this_property": ["HSE06 single point with band energies, with its SCF unconverged, 2 runs (20 atoms, 32 k-points, bands at 9 k-points, spin-polarised): 5.4 to 7.1 min each on 32 vCPUs (Intel Xeon).", "PBEsol+U single point, 3 runs (20 atoms, 6 k-points, spin-polarised): 38 s to 2.6 min each on 4 vCPUs (Intel Xeon), summing to 4.5 min.", "PBEsol+U search for the lowest filling of the orbitals (20 atoms, 6 k-points, spin-polarised, light settings): 2.4 min on 4 vCPUs (Intel Xeon).", "HSE06 single point with band energies, 3 runs (20 atoms, 32 k-points, spin-polarised): from 15 min (bands at 15 k-points) to 23 min (bands at 9 k-points) on 32 vCPUs, summing to 61 min.", "Together these used 39 vCPU-hours."]}}